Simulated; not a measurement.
{"formula": "Ca3AlP3", "space_group": "Pnma", "property": "point defect", "of": {"defect": "Al on Ca's site", "site": ["Ca", "4c", 0.2732, 0.25, 0.2902]}, "method": {"name": "HSE06 supercell at one k-point, with the atoms held where r²SCAN left them after a search in PBEsol, and corrected for its size", "program": "VASP 6.6.1, with our DFT code for the band gap and the permittivities, and pydefect 0.10.1 for the correction"}, "notes": ["Charges from +1 to −1 were calculated, in a supercell of 84 atoms whose images lie 12.0 Å apart. There, at one mean-value k-point, away from Γ, VASP relaxed twelve defect structures with PBEsol, and then, with r²SCAN, the best at each charge that the defect held. A relaxation stops, often at its first step in the second functional, once it is predicted to gain under 4 meV more in the first or 8 meV in the second, and that gain is counted. One that runs out of steps may have up to 50 meV left. The size correction (after Kumagai and Oba) uses a static permittivity of 15.0 to 16.9 by axis. Of three sites it is on the one that is lowest at a charge of +1, by 0.45 and 0.61 eV in PBEsol. Its other charges were started only there, and on another site its levels may differ.", "Only the nearest neighbours are listed, so longer bonds may be left out.", "A shallow level's depth isn't the hybrid's own, since the model takes its mass and permittivity from the study in r²SCAN.", "The remaining notes are on the crystal's structure and ground state.", "The gap in r²SCAN is typically 20 to 30% too narrow, by our tests."], "caution": "Some of these results are doubtful; see the notes after them.", "values": {"host_band_gap_eV": 1.56, "stable_charges": [1, 0], "transition_levels": [{"charges": "+1/0", "above_valence_band_eV": 1.54, "below_conduction_band_eV": 0.02, "kind": "shallow donor"}]}, "structure": {"cell": {"a": 11.985, "b": 4.072, "c": 13.081}, "sites": [["Ca", "4c", 0.0716, 0.25, 0.1043], ["Ca", "4c", 0.2732, 0.25, 0.2902], ["Ca", "4c", 0.3548, 0.25, 0.001], ["Al", "4c", 0.0568, 0.25, 0.7027], ["P", "4c", 0.0414, 0.25, 0.3506], ["P", "4c", 0.0976, 0.25, 0.8822], ["P", "4c", 0.24, 0.25, 0.6271]], "relaxed_in": "r²SCAN", "starting_structure": "a calculated one from the Alexandria database"}, "ground_state": {"method": "r²SCAN", "program": "our DFT code", "energy_above_hull_meV_per_atom": 0, "magnetic_order": "none"}, "notes_on_the_results": {"notes": ["VASP then ran HSE06 on two of the defect's structures and on the perfect cell, with the atoms held. Those are the states that were stable in r²SCAN or might become so, and the hybrid hasn't tested any other charge. The valence-band top is the perfect cell's highest level, moved by r²SCAN's step from its k-point to the true top, and the gap of 1.6 eV is HSE06's by our DFT code.", "As the Fermi level rises through the gap, the defect's charge goes from +1 to 0. (+1/0) is shallow: no deeper state of its electron was found, and a hydrogen-like model with a calculated band mass of 0.39 free-electron masses binds it by roughly 0.021 eV. No negative state was found to be stable in the gap.", "Counting from the valence-band top, the study from r²SCAN's energies, in the same gap, has (+1/0) shallow, about 0.021 eV from the conduction-band bottom by a hydrogen-like model.", "At a charge of +1, it has 5 P at 2.59 to 2.77 Å, 2 Al at 3.03 Å and 1 Ca at 3.33 Å, where Ca had 5 P at 2.83 to 2.95 Å, 2 Al at 3.10 Å and 1 Ca at 3.43 Å.", "At a charge of −1 the extra electrons spread widely from each of the search's usual starting structures that settled in PBEsol, whose conduction band lies too low. So four distorted starting structures were relaxed again at a k-point where that band lies 0.50 eV higher. None gave a settled structure with those electrons localised in the gap. A DX centre isn't ruled out.", "The remaining notes are on the crystal's structure and ground state.", "Learned potentials relaxed some other structures of this formula and put them higher, and DFT didn't calculate them, so one may still be lower."], "on_the_method": {"known_error": "This sort of defect wasn't checked systematically, but donors' levels deeper than 0.1 eV were 0.3 eV from measured ones on average, and anion vacancies' 0.5 eV."}}, "run_times": {"this_property": ["Our DFT code, r²SCAN single point (28 atoms, 20 k-points): 18 s on 4 vCPUs (AMD EPYC).", "Our DFT code, HSE06 single point (28 atoms, 24 k-points): 2.5 min on 32 vCPUs (AMD EPYC).", "Our DFT code, r²SCAN single point with band energies (28 atoms, 32 k-points, bands at 4 k-points): 25 s on 4 vCPUs (AMD EPYC).", "Our DFT code, r²SCAN DFPT Γ-point phonons, permittivity and Born charges with their ground state (28 atoms, 40 k-points, further k-points of its own for the field's response): 2.8 min on 16 vCPUs (AMD EPYC).", "pydefect, finite-size charge corrections, 19 runs: 2 to 6 s each on 4 vCPUs (AMD EPYC), summing to 59 s.", "Its runs, timed or not, include those on the perfect crystal, and the semilocal search for the defect's structures."]}}